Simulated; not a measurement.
{"formula": "Ru2VGe", "space_group": "P4/mmm", "property": "plasma frequency and Fermi velocity", "method": {"name": "r²SCAN", "program": "The DFT code and BoltzTraP2 26.3.1", "known_error": "In our tests on 28 metals, its plasma frequencies missed the measured ones by 13% in the median and were mostly too high, most of all in the magnets Fe and FeSn, at 1.7 and 2.6 times the measured."}, "notes": ["BoltzTraP2 interpolated the bands from 195 irreducible k-points. The sums over the Fermi surface are at 300 K, without spin–orbit coupling. The plasma frequency is Drude's, unscreened. All electrons are taken to have one mean free path λ, which isn't calculated. Correlations that make electrons heavier are left out.", "These are the figures of the magnetic order that is given, and can change much with that order.", "The remaining notes are on the crystal's structure and ground state.", "r²SCAN can give a metal moments that are too large, or that the real one lacks, and can choose the wrong order."], "structure": {"cell": {"a": 4.217, "c": 3.021}, "sites": [["Ru", "2e", 0, 0.5, 0.5], ["V", "1a", 0, 0, 0], ["Ge", "1c", 0.5, 0.5, 0]], "relaxed_in": "r²SCAN", "starting_structure": "a calculated one from the Open Quantum Materials Database"}, "values": {"plasma_frequency_eV": 2.07, "rms_fermi_velocity_1e5_m_per_s": 2.58, "resistivity_times_mean_free_path_1e-16_ohm_m2": 31.9, "lowest_plasma_frequency_eV": 1.92, "highest_plasma_frequency_eV": 2.35, "resistivity_times_mean_free_path_along_best_axis_1e-16_ohm_m2": 26.5, "resistivity_times_mean_free_path_along_worst_axis_1e-16_ohm_m2": 35.5}, "ground_state": {"method": "r²SCAN", "program": "dft", "energy_above_hull_meV_per_atom": 77, "magnetic_order": "antiferromagnetic"}, "notes_on_the_results": {"notes": ["The plasma frequency is 1.92 eV in the ab plane and 2.35 along c, with a root mean square of 2.07. On their own k-mesh, these sums have 0.33 states per eV and atom at the Fermi level.", "The resistivity times λ is 35.5 × 10⁻¹⁶ Ω m² in the ab plane and 26.5 along c, with a harmonic mean of 31.9.", "The remaining notes are on the crystal's structure and ground state.", "The crystal lies 77 meV per atom above another structure of this formula, one from the Materials Project in space group Fm-3m."]}, "run_times": {"this_property": ["r²SCAN single point with band energies, 3 runs (8 atoms, 1,920 k-points, spin-polarised): from 15 s (bands at 84 k-points) to 54 s (bands at 320 k-points) on 16 vCPUs, summing to 1.9 min.", "BoltzTraP2, band interpolation and Boltzmann transport, 2 runs (8 atoms, 14 bands): 6 s (84 irreducible k-points) and 8 s (195 irreducible k-points) on 4 vCPUs (AMD EPYC).", "Together these used 31 vCPU-minutes."]}}